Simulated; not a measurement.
{"material": "amorphous Hf₇₃Ba₂₇ oxynitride with 49% N", "nominal_atomic_percent": {"Ba": 11.3, "Hf": 30.55, "N": 28.49, "O": 29.66}, "how_its_cells_were_made": "The learned potential PET-MAD-S 1.6 cooled 6 melts of about 98 atoms (starting temperature 4500 K) at 99 to 300 K/ps, with its pressure corrected to DFT's, to 45% of their starting temperature, and then to 300 K in a few ps. VASP, in r²SCAN+rVV10 without spin, then relaxed each glass's atoms and volume at 0 K. Springs kept the hot anions from pairing. So fast a quench leaves more disorder than a real glass has, and the composition may really crystallise or unmix.", "cell": "Number 6 of 6. One cell's values scatter about the glass's.", "atoms_in_the_cell": {"Ba": 12, "Hf": 30, "N": 28, "O": 30}, "structure": {"method": "A learned potential's quench, last relaxed in r²SCAN+rVV10 by our DFT code.", "cubic_cell_side_angstrom": 11.744, "positions_angstrom": {"Ba": [[1.11, 7.52, 8.1], [2.48, 0.9, 2.25], [10.65, 0.86, 1.63], [7.25, 9.71, 1.19], [1.39, 10.02, 5.24], [8.4, 0.4, 4.65], [7.1, 7.72, 8.89], [0.39, 4.72, 3.76], [3.57, 1.58, 6.61], [7.07, 5.85, 0.74], [3.52, 7.85, 3.06], [8.61, 4.11, 3.4]], "Hf": [[7.78, 1.66, 0.12], [3.96, 7.98, 10.93], [4.43, 8.22, 6.68], [3.31, 5.53, 6.02], [10.05, 7.98, 3.87], [11.74, 11.69, 7.98], [11.14, 4.2, 0.38], [10.31, 2.18, 9.83], [4.57, 1.4, 10.83], [9.66, 9.63, 6.56], [3.03, 5.29, 0.4], [9.35, 3.28, 6.81], [0.65, 3.58, 7.79], [6.89, 7.14, 4.83], [9.82, 6.47, 6.53], [6.18, 4.4, 6.34], [4.62, 4.3, 3.56], [5.09, 10.57, 4.89], [7.18, 3.68, 9.34], [3.76, 10.51, 8.7], [5.89, 1.07, 2.39], [10.37, 8.31, 10.14], [11.65, 1.46, 5.44], [1.6, 2.4, 10.85], [0.53, 7.32, 0.77], [3.6, 4.37, 9.22], [9.92, 5.39, 9.49], [6.82, 0.64, 7.9], [9.12, 10.98, 9.89], [1.36, 10.75, 10.63]], "N": [[9.48, 2.85, 11.67], [7.68, 1.84, 2.18], [5.03, 0.49, 8.99], [3.4, 3.41, 11.1], [7.85, 5.46, 10.0], [10.65, 11.35, 6.25], [6.33, 5.19, 4.16], [8.69, 9.15, 10.67], [2.71, 7.52, 6.04], [10.85, 4.9, 7.38], [5.3, 6.31, 6.59], [3.99, 10.3, 6.68], [5.49, 8.59, 4.82], [2.59, 7.47, 0.65], [11.3, 0.31, 10.19], [0.67, 2.65, 0.92], [5.7, 0.52, 0.5], [9.8, 7.19, 8.54], [10.91, 6.43, 11.07], [3.55, 6.06, 10.27], [1.67, 10.53, 8.69], [10.96, 8.19, 5.94], [9.95, 2.56, 5.0], [7.3, 2.6, 7.23], [11.72, 3.71, 9.99], [11.01, 1.99, 7.73], [4.42, 3.79, 5.61], [2.59, 0.64, 11.19]], "O": [[8.05, 10.72, 8.05], [2.97, 5.44, 4.0], [11.59, 8.02, 2.55], [5.42, 4.18, 8.43], [9.24, 9.73, 4.5], [10.29, 5.02, 1.92], [8.15, 7.82, 6.26], [8.18, 1.14, 9.62], [6.29, 2.82, 10.9], [8.09, 7.53, 3.19], [0.3, 9.05, 11.28], [8.73, 11.61, 0.1], [4.44, 8.56, 8.79], [10.12, 6.1, 4.52], [10.57, 9.91, 8.67], [5.7, 7.94, 0.06], [4.53, 5.28, 1.69], [6.19, 0.2, 6.04], [0.44, 0.61, 3.73], [2.28, 5.11, 7.73], [1.37, 0.47, 6.58], [3.49, 10.71, 3.74], [2.32, 2.69, 8.75], [1.13, 5.36, 1.11], [8.26, 5.02, 6.27], [3.23, 9.83, 10.71], [9.13, 3.53, 8.88], [1.16, 3.11, 5.84], [6.35, 11.14, 3.33], [4.48, 2.37, 2.99]]}}, "density": {"method": "The volume that VASP's r²SCAN+rVV10 gave after the learned potential's quench.", "known_error": "It was 4% from the measured density (root mean square) in 45 oxide glasses and dense films.", "g_per_cm3": 8.07}, "thermal_conductivity": {"method": "Calculated by the harmonic theory of Allen and Feldman, in r²SCAN+rVV10 without spin, by our plane-wave PAW DFT code. That relaxed the cell's atoms again at its volume, to 0.003 eV/Å, and found its force constants by perturbation theory, at 500 eV and Γ. They were interpolated to 4×4×4 wavevectors, with the long-ranged forces of the Born charges. A mode's diffusivity sums its couplings to the others by the heat flux, and we gave that sum's delta function a Gaussian's standard deviation of 0.92 meV, which is four spacings of the lower half of the modes. The modes have Bose–Einstein statistics, and the structure is frozen at every temperature. Anharmonicity, the long free paths of sound waves, any electrons' heat and a film's interfaces are left out.", "known_error": "It usually reads low, and it failed its check on films. For about 55 bulk oxide glasses at room temperature, it gave a median 0.8 of the measured value, and 0.65 to 1.1 for eight in ten. About a quarter of those were measured as diffusivities, which we multiplied by our own heat capacities. For 19 oxide and nitride films the median was 0.8 too, but that range was 0.5 to 1.6, and it predicted the changes between one laboratory's films no better than assuming none. In–Zn and In–Ga–Zn oxides read 0.45 to 0.75, and no oxide of Hf or Zr could be checked. Other temperatures are nearly unchecked, and the cold values can be much lower still, as Si₃N₄'s was at 100 K.", "at_300_k_w_per_m_k": 0.565, "along_x_y_and_z_at_300_k_w_per_m_k": [0.567, 0.591, 0.538], "by_temperature_w_per_m_k": {"100 K": 0.33, "150 K": 0.419, "200 K": 0.484, "250 K": 0.532, "300 K": 0.565, "400 K": 0.607, "500 K": 0.631, "600 K": 0.644}}, "dielectric_response": {"method": "Perturbation theory in r²SCAN+rVV10 by our DFT code, on a shifted 2×2×2 mesh, with the ions' part from the harmonic modes at Γ. One soft mode can dominate that part in a cell.", "known_error": "These weren't themselves checked against measurements. In 356 oxide cells both constants were a median 2% above those of a method in VASP, whose static constant erred by about 25% against measured oxides. That one was 1.6 to 1.8 times too high for five of nine films with much La or Zr, and only 0.4 to 0.6 of the four highest measured constants, those of Nb₂O₅, SrTa₂O₆, LaLuO₃ and a bismuth borate.", "electronic_dielectric_constant": 5.01, "static_dielectric_constant": 19.0, "mean_born_charges_e": {"Ba": 2.83, "Hf": 4.28, "N": -3.04, "O": -2.57}}, "notes_on_the_results": {"remarks": ["1 of the 6 melts showed Bragg peaks at first, and ended amorphous only when cooled again, faster."]}, "run_times": ["r²SCAN+rVV10 relaxation, perturbation theory with a field and Allen–Feldman sums in our DFT code (100 atoms): 1,013 s on 16 vCPUs (AMD EPYC)."]}